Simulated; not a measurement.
{"formula": "Cu2CdSnS4", "space_group": "Pmn2_1", "property": "point defect", "of": {"defect": "Cu on Cd's site"}, "method": {"name": "r²SCAN supercell at one k-point, searched from several starting structures in PBEsol, corrected for its size, and set against HSE06's band edges", "program": "VASP 6.6.1, with our DFT code for the band edges and the permittivity, and pydefect 0.10.1 for the correction"}, "notes": ["Charges from +1 to −3 were calculated, in a supercell of 64 atoms whose images lie 12.2 Å apart. There, at one mean-value k-point, away from Γ, VASP relaxed 14 defect structures with PBEsol, and then, with r²SCAN, the best at each charge that the defect held. A relaxation stops, often at its first step in the second functional, once it is predicted to gain under 4 meV more in the first or 8 meV in the second, and that gain is counted. One that runs out of steps may have up to 50 meV left. The size correction (after Kumagai and Oba) uses a static permittivity of 10.8 to 11.8 by axis, from our DFT code's perturbation theory with r²SCAN. That functional gives this crystal a direct gap of only 0.33 eV, so the permittivity is a rough one, from a coarse k-mesh that avoids the points of high symmetry.", "Where Cu has a partly filled d or f shell, its levels are less sure, since r²SCAN misplaces such a shell.", "The remaining notes are on the crystal's structure and ground state.", "r²SCAN puts Cu's and Ag's filled d levels too high, so such a compound's gap is typically 0.6 to 1.1 eV too narrow, and can close."], "caution": "Some of these results are doubtful; see the notes after them.", "values": {"host_band_gap_eV": 1.13, "stable_charges": [0, -1], "transition_levels": [{"charges": "0/-1", "above_valence_band_eV": 0.11, "below_conduction_band_eV": 1.02, "kind": "probably a shallow acceptor"}], "formation_energy_with_fermi_level_at_valence_band_top_eV": {"0": 0.82, "-1": 0.93}, "formation_energy_with_fermi_level_in_mid_gap_eV": 0.36, "growth_for_these_energies": {"favours_the_defect": "most", "chemical_potentials_from_elements_at_0_K_eV": {"Cu": 0.0, "Cd": -0.78}, "in_equilibrium_with": ["the phases into which the crystal would decompose, in its place", "solid CdS from the Materials Project", "solid SnS from the Materials Project", "solid Cu₃SnS₄ from Alexandria"]}, "unpaired_electrons": {"0": 1, "-1": 0}}, "structure": {"cell": {"a": 7.853, "b": 6.719, "c": 6.43}, "sites": [["Cu", "4b", 0.2504, 0.1677, 0], ["Cd", "2a", 0, 0.3335, 0.5015], ["Sn", "2a", 0, 0.6737, 0.9994], ["S", "2a", 0, 0.3235, 0.8981], ["S", "2a", 0, 0.6951, 0.3787], ["S", "4b", 0.257, 0.1477, 0.3573]], "relaxed_in": "r²SCAN", "starting_structure": "a guess, made by putting other elements into a known structure and scaling its cell"}, "ground_state": {"method": "r²SCAN", "program": "our DFT code", "energy_above_hull_meV_per_atom": 9, "magnetic_order": "none"}, "notes_on_the_results": {"notes": ["Aligned by the mean electrostatic potential, HSE06's valence-band top lies 0.66 eV below r²SCAN's, and its conduction-band bottom 0.13 eV above r²SCAN's, whose gap is 0.34 eV with the supercell's settings. These values leave out spin–orbit coupling, which narrows the ground state's gap by 0.02 eV. Unless it is said below, a deep level stays put while those edges move, so its depth changes by that edge's shift.", "At a charge of 0 the hole has a wide orbital made of the band's own states, so that hole's energy is counted from the valence-band top, and moves with it from r²SCAN to HSE06.", "At a charge of −1, it has 4 S at 2.33 Å, where Cd had 4 S at 2.55 Å. At a charge of 0, with one unpaired electron and 37% of the atoms' spin on five Cu and one S, it has 4 S at 2.33 Å, where Cd had 4 S at 2.55 Å.", "These energies put the crystal 9 meV per atom above its competing phases of other formulas, which is within the functional's error, so it is taken as level with them, which narrows the chemical potentials' range or fixes them.", "With the Fermi level at the valence-band top, the formation energy is 0.98 eV at a charge of +1. By these runs that charge is never stable, and in a larger cell the defect may not keep it.", "With the Fermi level less than 0.21 eV below the conduction-band bottom its energy is below zero, so it would form until it had pushed the Fermi level back.", "The level (0/−1) is probably shallow, since nearly all of its depth is the correction for the cell's size. Only the nearest neighbours are listed, so longer bonds may be left out.", "Another form of this crystal is 3 meV per atom lower, so this one may be unstable to a distortion that this supercell can't hold."], "on_the_method": {"known_error": "This sort of defect wasn't checked systematically, but donors' levels deeper than 0.1 eV were 0.4 eV from measured ones on average, and anion vacancies' 0.6 eV; formation energies were 0.5 eV off for Schottky and Frenkel pairs, nearly all in halides, and a like calculation of neutral oxygen vacancies was 0.8 eV off."}}, "run_times": {"this_property": ["Our DFT code, r²SCAN single point (16 atoms, 36 k-points): 21 s on 4 vCPUs (Intel Xeon).", "Our DFT code, HSE06 single point with band energies (16 atoms, 54 k-points, bands at 1 k-point): 5.2 min on 16 vCPUs (Intel Xeon).", "Our DFT code, r²SCAN single point with band energies (16 atoms, 64 k-points, bands at 4 k-points): 25 s on 4 vCPUs (Intel Xeon).", "Our DFT code, r²SCAN DFPT permittivity and Born charges with their ground state (16 atoms, 36 k-points): 6.5 min on 16 vCPUs (Intel Xeon).", "Our DFT code, r²SCAN DFPT Γ-point phonons with their ground state (16 atoms, 36 k-points): 57 min on 16 vCPUs (Intel Xeon).", "pydefect, finite-size charge corrections, 14 runs: 2 to 3 s each on 4 vCPUs (AMD EPYC), summing to 29 s.", "Its runs, timed or not, include those on the perfect crystal, and any on an element, but not those behind its hull of competing phases."]}}